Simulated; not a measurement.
{"formula": "YCo2As2", "space_group": "P4/nmm", "property": "Bader charges", "method": {"name": "r²SCAN, with Bader's analysis of the density", "program": "our DFT code", "known_error": "In our tests on over 100 crystals, our DFT code's and VASP's mean charges of an element differed by 0.01 e in the median, and by about 0.3 e at most, in perchlorates, where our DFT code's match a calculation with all the electrons."}, "notes": ["Sites are numbered by element in the order of the structure's list, and are given only where an element's atoms differ by 0.05 e or more.", "A Bader charge is not an oxidation state: in a salt it's usually smaller, and in an alloy it also counts how the atoms share the space.", "Our own script averages the atoms' charges, and gives any maximum of the density on a bond between two like atoms of a non-metal or metalloid to those atoms.", "Electrons between the atoms, as in an electride, count as an atom's unless the density has a maximum there.", "The remaining notes are on the crystal's structure and ground state.", "r²SCAN puts the magnetic metals Cr, Fe and Co too low in energy beside many of their compounds, so one that has been made can seem unstable, most of all where that element is among its competing phases.", "r²SCAN can give a metal moments that are too large, or that the real one lacks, and can choose the wrong order."], "caution": "The crystal's structure or ground state is in some doubt; see the notes after the results.", "values": {"mean_charges_e": {"Y": 1.74, "Co": -0.18, "As": -0.69}, "charges_of_unlike_sites_e": {"Co1": -0.1, "Co2": -0.27, "As1": -0.51, "As2": -0.86}, "mean_basin_volumes_Å3": {"Y": 14.6, "Co": 13.0, "As": 18.4}}, "structure": {"origin_choice": 2, "cell": {"a": 4.093, "c": 9.243}, "sites": [["Y", "2c", 0.25, 0.25, 0.2519], ["Co", "2a", 0.75, 0.25, 0], ["Co", "2c", 0.25, 0.25, 0.6144], ["As", "2b", 0.75, 0.25, 0.5], ["As", "2c", 0.25, 0.25, 0.8667]], "relaxed_in": "r²SCAN", "starting_structure": "a calculated one from the Alexandria database"}, "ground_state": {"method": "r²SCAN", "program": "our DFT code", "energy_above_hull_meV_per_atom": 116, "magnetic_order": "ferromagnetic", "kind_of_order_is_decided_in_this_method": false}, "repeats": [{"of": "Bader's analysis", "report": ["The program critic2 divided VASP's r²SCAN density of our DFT code's structure among the atoms by Bader's method.", "Bader charges, in e, as each element's mean: Y +1.74, Co −0.18 and As −0.69.", "Where an element's atoms differ, their charges by site are: Co1 −0.11, Co2 −0.26, As1 −0.52 and As2 −0.85."]}], "notes_on_the_results": {"notes": ["The remaining notes are on the crystal's structure and ground state.", "Another structure of this formula, one built by analogy with a form of CeCo₂As₂, in space group I4/mmm, lies 13 meV per atom below the crystal.", "The magnetic order is undecided, since the lowest states are too close to rank with confidence."]}, "run_times": {"this_property": ["Our DFT code, r²SCAN single point with Bader charges (10 atoms, 576 k-points, spin-polarised): 2.0 min on 4 vCPUs (Intel Xeon)."]}}